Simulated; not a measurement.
{"molecule": "GeH3Ph", "what": "How phenylgermane ionises, takes up an electron and breaks into ions, in the gas", "formula": "C6H8Ge", "ligands": {"Ph": "phenyl"}, "about": "Each species is calculated as one molecule in vacuum, in its lowest form found. Molecules are chosen to fill series, and some have never been made.", "series": ["The ions of MH3Ph, in the gas", "The ions of GePhX3, in the gas", "The ions of GeH3X, in the gas", "Ions by the loss of H from MH3Ph, in the gas", "Ions by the loss of X from GePhX3, in the gas", "Ions by the loss of H from GeH3X, in the gas", "Ions by the loss of Ph from MH3Ph, in the gas", "Ions by the loss of Ph from GePhX3, in the gas", "Ions by the loss of X from GeH3X, in the gas"], "method": {"program": "PySCF 2.15.1, with density fitting. Our own code converges most of its orbitals, by direct minimisation, moves the atoms, and does some of its sums in a faster order.", "structures": "Relaxed in ωB97X-D3(BJ) and def2-TZVP (def2-SVP on C and H past 12 atoms), with core potentials beyond Kr, and with diffuse s and p functions for an anion. Differences of its forces gave the harmonic vibrations. Hirshfeld's charges and spins rest on spherical, spin-restricted Hartree–Fock atoms in their ground configurations, with fractional fillings.", "search": "A neutral's shapes, conformers and spins were searched with the learned potential OrbMol-v2, and then with DFT. Each ion was relaxed in its likely spins, first in def2-SVP, from the neutral's structure, from forms that the potential proposed and, with up to 8 atoms, from stretched and bent ones. It's the lowest form that any start reached, even if its bonds changed. Other isomers weren't searched for, and may lie lower.", "energies": "Differences of single points on those structures, with all electrons and scalar relativity (X2C), in x2c-TZVPPall with diffuse s, p and d functions (on H, x2c-TZVPall with a diffuse s). Each electronic state is the lowest found in ωB97X-D3(BJ), and the other methods start from it. Open shells are unrestricted, and so is a singlet where that was found to lower it. The main method is ωB97M-V, whose VV10 term is added after convergence, and B2GP-PLYP is a double hybrid. Each species has the spin that is lowest in ωB97M-V, unless all three other functionals put another lower. PBE0, and r²SCAN more so, tend to spread a hole or an extra electron too widely, which makes such ions too stable. An anion counts only if it holds its electron, in ωB97M-V and at its own structure, since the energy of one that doesn't depends on the basis.", "CCSD(T)": "On BHandHLYP's determinant of the same state, in x2c-QZVPPall with diffuse s to f functions (on H, x2c-TZVPPall with diffuse s and p). The empty orbitals are cut to the natural ones with fillings over about 10⁻⁴, and MP2 adds the rest. The valence is correlated, with the outer core of groups 1 to 12 and the filled d shell of groups 13 and 14. It isn't extrapolated to a complete basis.", "shared_terms": "Every method's value includes the same spin–orbit shift, from two-component X2C with Boettger's screening, in a split-valence basis, with 30% exact and 70% non-collinear Slater exchange, whose spin part is scaled where a transition metal's spin would otherwise change. In tests that scaling itself lowered a state by up to 0.14 eV (2% of an ionisation energy), and which states had it isn't recorded. The shift can also miss much of a degenerate level's lowering, which matters most in small radicals of heavy metals. Adiabatic values and thresholds are for 0 K, with the same unscaled zero-point energies. Vertical ones have none. An affinity is positive where the anion lies below the neutral.", "neutrals_whose_search_was_refined_in_PBE0-D3(BJ)_in_dft": ["GeH3Ph", "GeH3", "Ph"]}, "checks_against_measurements": ["On 58 measured vertical ionisation energies of main-group molecules (all closed-shell, and mostly halides, hydrides and organics), ωB97M-V is off by a mean of 0.14 eV (1.3%), which passes the limit of 3% that was set beforehand, as do its trends. It had no case like this one, so this counts as unchecked.", "On 34 measured adiabatic ionisation energies of main-group molecules (mostly small hydrides, halides and alkyls, and none of Ga, In, Sn or Zn), ωB97M-V is off by a mean of 0.16 eV (1.6%), which passes the limit of 3% that was set beforehand, as do its trends. It had no case like this one, so this counts as unchecked.", "On 16 measured thresholds of dissociative ionisation (of halomethanes, three hydrides and three carbonyls), ωB97M-V is off by a mean of 0.25 eV (2.1%), which passes the limit of 3% that was set beforehand, as do its trends. It had no case like this one, so this counts as unchecked.", "Vertical affinities and the other thresholds have no check of their own."], "check_of_the_search": "120 of these molecules, of up to 25 atoms, were drawn at random and calculated again from other starts, with twice the search. Of 63 main-group ones, 59 kept their ionisation energies and adiabatic affinity within 0.05 eV (about 0.5% of an ionisation energy), and in 1 a value changed by over 0.2 eV or only one search found the ion. Of 57 with a transition metal, 54 kept their ionisation energies and adiabatic affinity within 0.05 eV (about 0.5% of an ionisation energy), and in none a value changed by over 0.2 eV or only one search found the ion.", "check_in_a_second_code": "Psi4 1.11 repeated ωB97M-V's single points for 56 small molecules drawn at random, from its own first guess and with no search for the electronic state. Of 99 adiabatic ionisation energies and affinities, 88 agree within 0.02 eV (about 0.2% of an ionisation energy, or 1% of an affinity), and 9 differ by over 0.1 eV. In 8 of those Psi4's total energies are the higher, as they would be if it stopped in a higher state. The median difference is 0.3 meV. ", "ionisation": {"vertical_ionisation_energy": {"eV": {"ωB97M-V": 9.15, "PBE0-D3(BJ)": 9.06, "r²SCAN-D4": 8.99, "B2GP-PLYP-D3(BJ)": 9.21, "CCSD(T)": 9.3}, "agreement": "They agree on its sign, and span 0.31 eV (3% of ωB97M-V's).", "of_which_eV": {"spin–orbit": 0.0}}, "adiabatic_ionisation_energy": {"eV": {"ωB97M-V": 8.9, "PBE0-D3(BJ)": 8.85, "r²SCAN-D4": 8.79, "B2GP-PLYP-D3(BJ)": 8.97, "CCSD(T)": 9.05}, "agreement": "They agree on its sign, and span 0.26 eV (3% of ωB97M-V's).", "of_which_eV": {"zero-point": -0.07, "spin–orbit": 0.0}}, "the_ion's_relaxation_from_the_neutral's_structure_in_ωB97M-V_eV": -0.18, "the_orbital_that_is_emptied_in_ωB97M-V": {"percent_on": {"C 2p": 94, "H 1s": 4}, "rms_radius_Å": 2.0, "without_that_electron_it_is_a": "doublet"}}, "attachment": {"notes": ["At the neutral's structure, GeH3Ph⁻ isn't bound in these calculations, so no vertical affinity is given.", "No form of GeH3Ph⁻ was found that holds its electron and lies less than 1 eV above GeH3Ph, in ωB97X-D3(BJ) and without zero-point energy."]}, "breaking": {"a_threshold_is": "The least energy that an electron has to bring, for two parts at rest in their lowest forms. An ion can appear later than that, since no barrier or rate of breaking is calculated, and attachment happens only at the molecule's resonances, which aren't calculated either. A negative threshold means that the step gives out energy. To break a bond into neutrals or an ion pair, an electron usually has to excite the molecule first, which can take several eV more than the energy given. Only the breaks that are listed were calculated, and another, such as one within a ligand or the loss of H2 or HX, may need less.", "breaks": [{"parts": [{"species": "GeH2Ph", "name": "dihydrido(phenyl)germanium", "spins": {"GeH2Ph": "doublet", "GeH2Ph⁺": "singlet", "GeH2Ph⁻": "singlet"}, "in_ωB97M-V_eV": {"adiabatic ionisation energy": 6.77, "adiabatic electron affinity": 1.75}}, {"species": "H", "name": "hydrogen atom", "spins": {"H": "doublet", "H⁺": "singlet", "H⁻": "singlet"}, "in_ωB97M-V_eV": {"adiabatic ionisation energy": 13.45, "adiabatic electron affinity": 0.76}}], "thresholds": [{"bond dissociation energy at 0 K": "GeH3Ph → GeH2Ph + H", "eV": {"ωB97M-V": 3.49, "PBE0-D3(BJ)": 3.37, "r²SCAN-D4": 3.37, "B2GP-PLYP-D3(BJ)": 3.47, "CCSD(T)": 3.54}, "agreement": "They agree on its sign, and span 0.17 eV (5% of ωB97M-V's).", "of_which_eV": {"zero-point": -0.25, "spin–orbit": 0.0}}, {"dissociative ionisation": "e⁻ + GeH3Ph → GeH2Ph⁺ + H + 2 e⁻", "eV": {"ωB97M-V": 10.26, "PBE0-D3(BJ)": 10.15, "r²SCAN-D4": 10.24, "B2GP-PLYP-D3(BJ)": 10.15, "CCSD(T)": 10.37}, "agreement": "They agree on its sign, and span 0.22 eV (2% of ωB97M-V's).", "of_which_eV": {"zero-point": -0.21, "spin–orbit": 0.0}, "dissociation_energy_of_GeH3Ph⁺_into_these_in_ωB97M-V_eV": 1.36}, {"dissociative ionisation": "e⁻ + GeH3Ph → GeH2Ph + H⁺ + 2 e⁻", "eV": {"ωB97M-V": 16.94, "PBE0-D3(BJ)": 17.0, "r²SCAN-D4": 16.97, "B2GP-PLYP-D3(BJ)": 17.05, "CCSD(T)": 17.14}, "agreement": "They agree on its sign, and span 0.20 eV (1% of ωB97M-V's).", "of_which_eV": {"zero-point": -0.25, "spin–orbit": 0.0}, "dissociation_energy_of_GeH3Ph⁺_into_these_in_ωB97M-V_eV": 8.04}, {"dissociative attachment": "e⁻ + GeH3Ph → GeH2Ph⁻ + H", "eV": {"ωB97M-V": 1.74, "PBE0-D3(BJ)": 1.7, "r²SCAN-D4": 1.67, "B2GP-PLYP-D3(BJ)": 1.77, "CCSD(T)": 1.78}, "agreement": "They agree on its sign, and span 0.11 eV (6% of ωB97M-V's).", "of_which_eV": {"zero-point": -0.31, "spin–orbit": 0.0}}, {"dissociative attachment": "e⁻ + GeH3Ph → GeH2Ph + H⁻", "eV": {"ωB97M-V": 2.73, "PBE0-D3(BJ)": 2.78, "r²SCAN-D4": 2.69, "B2GP-PLYP-D3(BJ)": 2.96, "CCSD(T)": 2.82}, "agreement": "They agree on its sign, and span 0.27 eV (10% of ωB97M-V's).", "of_which_eV": {"zero-point": -0.25, "spin–orbit": 0.0}}, {"ion pair": "e⁻ + GeH3Ph → GeH2Ph⁺ + H⁻ + e⁻", "eV": {"ωB97M-V": 9.5, "PBE0-D3(BJ)": 9.57, "r²SCAN-D4": 9.56, "B2GP-PLYP-D3(BJ)": 9.64, "CCSD(T)": 9.65}, "agreement": "They agree on its sign, and span 0.15 eV (2% of ωB97M-V's).", "of_which_eV": {"zero-point": -0.21, "spin–orbit": 0.0}}]}, {"parts": [{"species": "GeH3", "name": "germyl radical", "spins": {"GeH3": "doublet", "GeH3⁺": "singlet", "GeH3⁻": "singlet"}, "in_ωB97M-V_eV": {"adiabatic ionisation energy": 7.9, "adiabatic electron affinity": 1.63}}, {"species": "Ph", "name": "phenyl radical", "spins": {"Ph": "doublet", "Ph⁺": "singlet", "Ph⁻": "singlet"}, "in_ωB97M-V_eV": {"adiabatic ionisation energy": 8.08, "adiabatic electron affinity": 1.12}}], "thresholds": [{"bond dissociation energy at 0 K": "GeH3Ph → GeH3 + Ph", "eV": {"ωB97M-V": 3.71, "PBE0-D3(BJ)": 3.62, "r²SCAN-D4": 3.43, "B2GP-PLYP-D3(BJ)": 3.81, "CCSD(T)": 3.78}, "agreement": "They agree on its sign, and span 0.38 eV (10% of ωB97M-V's).", "of_which_eV": {"zero-point": -0.18, "spin–orbit": 0.0}}, {"dissociative ionisation": "e⁻ + GeH3Ph → GeH3⁺ + Ph + 2 e⁻", "eV": {"ωB97M-V": 11.61, "PBE0-D3(BJ)": 11.63, "r²SCAN-D4": 11.59, "B2GP-PLYP-D3(BJ)": 11.71, "CCSD(T)": 11.75}, "agreement": "They agree on its sign, and span 0.16 eV (1% of ωB97M-V's).", "of_which_eV": {"zero-point": -0.15, "spin–orbit": 0.0}, "dissociation_energy_of_GeH3Ph⁺_into_these_in_ωB97M-V_eV": 2.71}, {"dissociative ionisation": "e⁻ + GeH3Ph → GeH3 + Ph⁺ + 2 e⁻", "eV": {"ωB97M-V": 11.79, "PBE0-D3(BJ)": 11.86, "r²SCAN-D4": 11.67, "B2GP-PLYP-D3(BJ)": 11.97, "CCSD(T)": 12.01}, "agreement": "They agree on its sign, and span 0.34 eV (3% of ωB97M-V's).", "of_which_eV": {"zero-point": -0.23, "spin–orbit": 0.0}, "dissociation_energy_of_GeH3Ph⁺_into_these_in_ωB97M-V_eV": 2.89}, {"dissociative attachment": "e⁻ + GeH3Ph → GeH3⁻ + Ph", "eV": {"ωB97M-V": 2.08, "PBE0-D3(BJ)": 2.04, "r²SCAN-D4": 1.86, "B2GP-PLYP-D3(BJ)": 2.28, "CCSD(T)": 2.17}, "agreement": "They agree on its sign, and span 0.42 eV (20% of ωB97M-V's).", "of_which_eV": {"zero-point": -0.23, "spin–orbit": 0.0}}, {"dissociative attachment": "e⁻ + GeH3Ph → GeH3 + Ph⁻", "eV": {"ωB97M-V": 2.59, "PBE0-D3(BJ)": 2.7, "r²SCAN-D4": 2.58, "B2GP-PLYP-D3(BJ)": 2.75, "CCSD(T)": 2.66}, "agreement": "They agree on its sign, and span 0.17 eV (7% of ωB97M-V's).", "of_which_eV": {"zero-point": -0.24, "spin–orbit": 0.0}}, {"ion pair": "e⁻ + GeH3Ph → GeH3⁻ + Ph⁺ + e⁻", "eV": {"ωB97M-V": 10.16, "PBE0-D3(BJ)": 10.29, "r²SCAN-D4": 10.1, "B2GP-PLYP-D3(BJ)": 10.45, "CCSD(T)": 10.4}, "agreement": "They agree on its sign, and span 0.35 eV (3% of ωB97M-V's).", "of_which_eV": {"zero-point": -0.29, "spin–orbit": 0.0}}]}], "notes": ["In ωB97M-V the lowest dissociative ionisation here is e⁻ + GeH3Ph → GeH2Ph⁺ + H + 2 e⁻, at 10.26 eV. It's the lowest in the other methods too.", "In ωB97M-V the lowest dissociative attachment here is e⁻ + GeH3Ph → GeH2Ph⁻ + H, at 1.74 eV. It's the lowest in the other methods too."]}, "structures": [{"species": "GeH3Ph", "spin": "singlet", "in_ωB97X-D3(BJ)": {"parts": [{"part": "Ge", "count": 1, "Hirshfeld_charge_e": 0.28}, {"part": "H", "count": 3, "distances_Å": {"Ge–H": 1.538}, "Hirshfeld_charge_e": -0.07}, {"part": "Ph", "count": 1, "distances_Å": {"Ge–C": 1.942}, "Hirshfeld_charge_e": -0.09}], "angles_degrees": {"C–Ge–H": [109, 110, 111], "H–Ge–H": [108, 109]}, "zero_point_energy_eV": 3.131, "atoms_Å": "Ge 0.000 0.000 0.000; H 1.354 0.248 0.685; H -0.252 1.095 -1.049; H 0.060 -1.368 -0.700; C -1.423 -0.829 2.410; C -2.456 -0.808 3.348; C -3.522 0.082 3.193; C -3.549 0.949 2.099; C -2.512 0.924 1.163; C -1.437 0.036 1.306; H -0.594 -1.532 2.545; H -2.431 -1.488 4.204; H -4.333 0.100 3.927; H -4.380 1.648 1.974; H -2.543 1.609 0.310"}}, {"species": "GeH3Ph⁺", "spin": "doublet", "⟨S²⟩_in_ωB97M-V": 0.77, "starts_relaxed": {"by the learned potential": 20, "by DFT": 2}, "in_ωB97X-D3(BJ)": {"parts": [{"part": "Ge", "count": 1, "Hirshfeld_charge_e": 0.37, "Hirshfeld_spin": 0.02}, {"part": "H", "count": 3, "distances_Å": {"Ge–H": 1.53}, "Hirshfeld_charge_e": -0.02, "Hirshfeld_spin": 0.02}, {"part": "Ph", "count": 1, "distances_Å": {"Ge–C": 1.981}, "Hirshfeld_charge_e": 0.7, "Hirshfeld_spin": 0.94}], "angles_degrees": {"C–Ge–H": [105, 107], "H–Ge–H": [112, 114]}, "zero_point_energy_eV": 3.064, "atoms_Å": "Ge 0.000 0.000 0.000; H 1.261 0.295 0.815; H -0.311 1.055 -1.056; H -0.001 -1.432 -0.537; C -1.460 -0.855 2.444; C -2.470 -0.843 3.371; C -3.542 0.077 3.210; C -3.585 0.985 2.103; C -2.573 0.969 1.178; C -1.479 0.051 1.316; H -0.626 -1.554 2.549; H -2.463 -1.524 4.226; H -4.353 0.095 3.946; H -4.425 1.678 2.011; H -2.591 1.657 0.328"}}], "run_times": ["ωB97X-D3(BJ) relaxations of a neutral species, with its vibrations, and its single points in four functionals and with spin–orbit coupling, and its ions at that structure, its Hartree–Fock orbitals and its dipole in small fields, in PySCF, 2 runs (14 to 15 atoms): 520 to 590 s each on 8 vCPUs (AMD EPYC, Intel Xeon).", "CCSD(T) in a quadruple-zeta basis, in PySCF, 9 runs (14 to 15 atoms): 450 to 5,747 s each on 16 vCPUs (AMD EPYC, Intel Xeon).", "search over the ions' shapes, conformers and spins, with the learned potential OrbMol-v2, 4 runs (4 to 15 atoms): 16 to 57 s each on 4 vCPUs (AMD EPYC).", "ωB97X-D3(BJ) relaxations of a cation, with its vibrations, and its single points in four functionals and with spin–orbit coupling, in PySCF, 2 runs (14 to 15 atoms): 392 to 440 s each on 8 vCPUs (AMD EPYC).", "ωB97X-D3(BJ) relaxations of an anion, in PySCF (15 atoms): 216 s on 8 vCPUs (AMD EPYC).", "search over shapes, conformers and spins, with the learned potential OrbMol-v2 (14 atoms): 19 s on 4 vCPUs (AMD EPYC).", "ωB97X-D3(BJ) relaxations of an anion, with its vibrations, and its single points in four functionals and with spin–orbit coupling, in PySCF (14 atoms): 435 s on 8 vCPUs (AMD EPYC).", "ωB97X-D3(BJ) relaxations of a neutral species, with its vibrations, and its single points in four functionals and with spin–orbit coupling, and its ions at that structure, its Hartree–Fock orbitals and its dipole in small fields, in PySCF, 3 runs (1 to 11 atoms): 6 to 1,164 s each on 4 vCPUs (AMD EPYC).", "CCSD(T) in a quadruple-zeta basis, in PySCF, 6 runs (1 to 4 atoms): 4 to 35 s each on 4 vCPUs (AMD EPYC).", "ωB97X-D3(BJ) relaxations of a cation, with its vibrations, and its single points in four functionals and with spin–orbit coupling, in PySCF, 3 runs (1 to 11 atoms): 4 to 620 s each on 4 vCPUs (AMD EPYC).", "ωB97X-D3(BJ) relaxations of an anion, with its vibrations, and its single points in four functionals and with spin–orbit coupling, in PySCF, 3 runs (1 to 11 atoms): 4 to 691 s each on 4 vCPUs (AMD EPYC, Intel Xeon).", "CCSD(T) in a quadruple-zeta basis, in PySCF, 6 runs (11 atoms): 66 to 572 s each on 8 vCPUs (AMD EPYC)."]}